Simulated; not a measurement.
{"formula": "GaAl7O12", "space_group": "R-3", "property": "lattice thermal conductivity", "of": {"temperature_K": 300}, "method": {"name": "the phonons' Boltzmann equation with three-phonon, four-phonon and isotope scattering, and wave-like tunnelling between branches, on forces from r²SCAN", "program": "The DFT code, phono3py 4.13 and FourPhonon 1.3, with our own scripts for the force constants", "known_error": "In our test of r²SCAN near 300 K on 44 crystals that are bonded in three dimensions, it lay typically 13% above single crystals' measured values and 50% above polycrystals', and one in ten was off by a factor of 2."}, "notes": ["The conductivity is the ordered model's. Scattering by disorder is left out, so the disordered alloy's may be several times lower, above all where it mixes unlike masses.", "The conductivity is a mean over directions, for the perfect lattice as it is at 0 K, whether or not that survives to this temperature.", "The force constants were fitted to the forces in 48 randomly displaced supercells, with Born charges found by perturbation theory with r²SCAN.", "The strongest bonds set the cubic forces' share, which says little of a loosely held atom.", "The carriers' medians are weighted by the heat that each mode carries, and that of the free path needn't be the product of the other two. These medians follow whichever modes still carry the heat, so more scattering can raise them.", "Branches are counted from the lowest at each wavevector.", "The phonons' mesh has 225 wavevectors, and a listed mode's share of the heat is that of all its equivalent wavevectors together. The modes nearest Γ also stand for the longer waves that the mesh misses, so their shares, and those of the lowest frequencies, depend on the mesh.", "Tunnelling between branches is in the conductivity, and is left out of the shares of the heat and of the medians. Tunnelling isn't calculated again for any figure in grains, with one isotope or without four-phonon scattering.", "The grains' walls are taken to scatter every phonon.", "This cell is nearly made up of copies of a smaller one, whose branches it folds together, so tunnelling's share isn't settled. In our test, on structures that a learned potential relaxed and with its forces, practically pure MgO, Si and AlN in cells of 16 to 64 atoms got 11 to 25% less conductivity than in their own cells, and up to 22% of it counted as tunnelling, against under 1%.", "Wavevectors q are in the reciprocal axes of the conventional cell.", "The remaining notes are on the crystal's structure and ground state.", "The gap in r²SCAN is typically 20 to 30% too narrow, by our tests."], "structure": {"cell": {"a": 9.575, "c": 13.056}, "sites": [["Ga", "6c", 0, 0, 0.1435], ["Al", "6c", 0, 0, 0.3511], ["Al", "18f", 0.0017, 0.5011, 0.1475], ["Al", "18f", 0.0024, 0.5004, 0.3514], ["O", "18f", 0.0005, 0.347, 0.7513], ["O", "18f", 0.0025, 0.1565, 0.2523], ["O", "18f", 0.0138, 0.179, 0.5833], ["O", "18f", 0.0139, 0.8276, 0.0815]], "relaxed_in": "r²SCAN", "starting_structure": "an ordered model of a disordered alloy, made by putting other elements into a structure from the Materials Project or the Crystallography Open Database and relaxing it with the learned potential PET-OMat"}, "values": {"conductivity_W_per_m_K": 19, "conductivity_by_axis_W_per_m_K": {"a": 19, "b": 19, "c": 21}, "isotopically_pure_conductivity_W_per_m_K": 19, "conductivity_in_100_nm_grains_W_per_m_K": 9.8, "lattice_thermal_diffusivity_mm2_per_s": 6.2, "isochoric_heat_capacity_MJ_per_m3_K": 3.1, "heat_carriers": {"median_free_path_nm": 98, "median_speed_km_per_s": 5.9, "median_lifetime_ps": 15, "percent_of_heat_capacity_that_carries_half_the_heat": 0.37}, "frequency_below_which_heat_is_carried_cm-1": {"50%": 99, "90%": 300}, "percent_of_heat_by_frequency_cm-1": {"0 to 50": 11, "50 to 100": 42, "100 to 150": 23, "150 to 200": 10, "200 to 250": 2, "250 to 300": 3, "300 to 350": 3, "350 to 400": 1, "400 to 450": 2, "over 450": 4}, "percent_of_heat_by_branch": {"1": 18, "2": 36, "3": 29, "4": 3, "5": 0, "6": 0, "7 to 120": 15}, "modes_that_carry_the_most_heat": [{"branch": 3, "at": "q = (1/5, 0, 0)", "equivalent_wavevectors": 6, "frequency_cm-1": 84, "speed_km_per_s": 10, "lifetime_ps": 32, "percent_of_heat": 10.1}, {"branch": 2, "at": "q = (0, 1/5, 1/3)", "equivalent_wavevectors": 6, "frequency_cm-1": 75, "speed_km_per_s": 6.2, "lifetime_ps": 64, "percent_of_heat": 7.0}, {"branch": 3, "at": "q = (0, 0, 1/3)", "equivalent_wavevectors": 2, "frequency_cm-1": 88, "speed_km_per_s": 10, "lifetime_ps": 50, "percent_of_heat": 6.2}, {"branch": 2, "at": "q = (1/5, 0, 0)", "equivalent_wavevectors": 6, "frequency_cm-1": 49, "speed_km_per_s": 6.1, "lifetime_ps": 52, "percent_of_heat": 5.8}, {"branch": 2, "at": "q = (1/5, 0, 1/3)", "equivalent_wavevectors": 6, "frequency_cm-1": 74, "speed_km_per_s": 6.1, "lifetime_ps": 51, "percent_of_heat": 5.3}, {"branch": 3, "at": "q = (0, 1/5, 1/3)", "equivalent_wavevectors": 6, "frequency_cm-1": 118, "speed_km_per_s": 9.6, "lifetime_ps": 12, "percent_of_heat": 3.1}, {"branch": 1, "at": "q = (1/5, 0, 0)", "equivalent_wavevectors": 6, "frequency_cm-1": 45, "speed_km_per_s": 5.6, "lifetime_ps": 32, "percent_of_heat": 3.0}, {"branch": 1, "at": "q = (1/5, 0, 1/3)", "equivalent_wavevectors": 6, "frequency_cm-1": 73, "speed_km_per_s": 6.1, "lifetime_ps": 26, "percent_of_heat": 2.7}], "heat_capacity_weighted_anharmonic_linewidth_percent_of_frequency": 0.88, "cubic_forces_at_classical_thermal_displacements_percent_of_harmonic": 11, "four_phonon_percent_of_heat_carrying_phonons_scattering": 2, "tunnelling_percent_of_conductivity": null}, "ground_state": {"method": "r²SCAN", "program": "dft", "energy_above_hull_meV_per_atom": 8, "magnetic_order": "none"}, "notes_on_the_results": {"notes": ["The conductivity would be 2% higher without four-phonon scattering, and unchanged in the relaxation-time approximation.", "Our own correction for the longest sound waves, which phono3py's mesh samples poorly, gives 19% of the conductivity.", "A separate calculation of its harmonic spectrum, by frozen waves, found no imaginary mode at its own wavevectors."]}, "run_times": {"this_property": ["Drawing of randomly displaced supercells: 5 s on 4 vCPUs (Intel Xeon).", "r²SCAN single point, 52 runs: from 8 s (120 atoms, 4 k-points) to 41 s (200 atoms, 2×2×2 k-mesh) on 16 vCPUs, summing to 15 min.", "r²SCAN DFPT permittivity and Born charges with their ground state (40 atoms, 32 k-points, 32-point k-mesh for the density and further k-points of its own for the field's response): 16 s on 16 vCPUs (AMD EPYC).", "phono3py and FourPhonon, phonon Boltzmann transport with three-phonon scattering and randomly sampled four-phonon processes, after a fit of force constants to given forces (40 atoms, 225 three-phonon q-points): 15 min on 16 vCPUs (AMD EPYC).", "Together these used 8.3 vCPU-hours."]}}